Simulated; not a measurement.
{"formula": "CaLa6Te8", "space_group": "Fm-3m", "property": "electric field gradients and quadrupole couplings", "method": {"name": "r²SCAN+rVV10", "program": "dft", "known_error": "In our tests on 74 crystals, 83 quadrupole couplings of various elements lay typically 10% from the measured ones, and within 25% four times in five, though small ones can be far off."}, "notes": ["The gradients are for atoms at rest. Vzz is the tensor's principal value of largest size. A coupling is the size of eQVzz/h, for the isotope's tabulated quadrupole moment Q (Stone, IAEA, INDC(NDS)-0833, 2021). A site's number counts its element's sites in the structure's order.", "Spin–orbit coupling is left out, which can move the gradients at and beside Te. In our tests it moved some heavy elements' by next to nothing, and Bi's in Bi₂Se₃ by over half."], "values": {"sites": {"Ca": {"Vzz_1e21_V_per_m2": 0.0}, "La": {"Vzz_1e21_V_per_m2": 0.66, "asymmetry": 0.21, "Vzz_axis": "along ⟨100⟩ (towards a neighbouring Te)", "isotope": "139La", "quadrupole_coupling_size_MHz": 3.28, "highest_NQR_line_MHz": 0.699}, "Te1": {"Vzz_1e21_V_per_m2": 0.0}, "Te2": {"Vzz_1e21_V_per_m2": -1.47, "asymmetry": 0.0}}}, "structure": {"cell": {"a": 12.878}, "sites": [["Ca", "4a", 0, 0, 0], ["La", "24d", 0, 0.25, 0.25], ["Te", "8c", 0.25, 0.25, 0.25], ["Te", "24e", 0.2492, 0, 0]], "relaxed_in": "r²SCAN+rVV10", "starting_structure": "a calculated one from the Alexandria database"}, "ground_state": {"method": "r²SCAN+rVV10", "program": "dft", "energy_above_hull_meV_per_atom": 11, "magnetic_order": "none"}, "notes_on_the_results": {"notes": ["At Te2, a coarser mesh of k-points may change the gradient by up to a quarter, or by 0.04 × 10²¹ V/m² where it is small."]}, "run_times": {"this_property": ["r²SCAN+rVV10 single point with electric field gradients, 2 runs (15 atoms): 15 s (7×7×7 k-mesh) and 16 s (6×6×6 k-mesh) on 16 vCPUs (AMD EPYC)."]}}